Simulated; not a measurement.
{"subject": "Segregation of Si to the coincidence interface of Cu(111) with bcc Ta(110)", "series": ["Guests at the coincidence interface of Cu(111) with bcc Ta(110), in which the guest changes", "Si at the interfaces of Cu (fcc), in which the other material or the faces that meet changes"], "method": "Plane-wave PAW r²SCAN, at a cutoff of 450 eV, with no spin–orbit coupling, zero-point energy or entropy. The periodic cell has 138 sites and one guest for every 0.78 nm² of the interface, 8.8 Å from its images. Its size is fixed, and its second interface, whose atoms are held, is 14.7 Å away across the Cu. The learned potential PET-MAD proposed forms at the interface from 104 starts. r²SCAN relaxed 10 of those forms, mostly the likeliest to be lowest. The perfect crystal, in a cell of 108 sites, was searched likewise. The starts had the guest both on sites and in holes, and an atom that it replaces goes to the perfect crystal. A guest beside a vacancy wasn't tried, and a large one may lie lower there. Nor was it tried on the sites of the Ta or inside that, where it may lie lower. Relaxations ran to 0.015 eV/Å, looser than the program's default, on 5 k-points with a Gaussian smearing of 0.25 eV. Each energy is a single point on 31 k-points, at a smearing of 0.15 eV, with a search for lower electronic states, extrapolated to no smearing. In those the program solves a few k-points and interpolates to the rest, which isn't its default, and the search's trials take a coarser mesh. The other cells' meshes are about as dense. The other methods are such single points on r²SCAN's lowest structures, scaled to their own volume of Cu: PBEsol (360 eV, lengths × 0.9964) and RPBE (360 eV, lengths × 1.0269). Neighbours are an element's atoms up to 1.25 times as far as its nearest. A segregation energy is a form's energy less that of the guest's lowest form in the perfect crystal, so a negative one means that the interface binds it. Whether the guest would dissolve or precipitate isn't tested.", "known_errors": "In our tests on 6 cases at interfaces, twice the area moved the lowest segregation energy by 0.04 eV on average (8% of the mean size, and at most 0.11 eV), and the change in the work of separation by 0.07 eV on average (8% of the mean size, and at most 0.18 eV). Harder searches on other potentials found a form over 0.05 eV lower, in the bulk or at the interface, in none of 20 random cases, and on the faces in 4 of 20. None of those tests had a compound wire or SiO2. ", "lab_check": "Too few measurements could be compared to pass or fail our segregation energies at interfaces. Against the only one, a loosely measured enthalpy at Al's interface with Al₂O₃, r²SCAN bound the guest too weakly, by 57% of the measured size.", "clean_interface": {"method": "r²SCAN", "surface_cells_of_wire_and_partner": [14, 10], "angle_between_their_shortest_lattice_vectors_deg": 10.2, "wire_strain_percent": 0, "partner_principal_strains_percent": [3.1, -2.7], "wire_thickness_A": 14.7, "partner_thickness_A": 9.2, "wire_atoms_in_a_full_layer": 14, "wire_atoms_added_at_the_interface": 0, "wires_outer_layers": [{"atoms": 14, "spacing_from_the_partners_first_layer_A": 2.31}], "pairs_across_the_interface": {"Cu-Ta": {"shortest_A": 2.53, "within_3.62_A": {"pairs_per_nm2": 58.1, "mean_A": 2.99}}}, "work_of_separation_J_m2": 3.49, "work_of_parting_one_layer_within_the_wire_J_m2": 3.08, "found_by": "learned potentials' searches over translations and the number of the wire's atoms, with the lowest forms relaxed in r²SCAN. The orientation and termination were chosen, and the interface was kept sharp."}, "in_the_perfect_crystal": [{"form": "in place of Cu", "r²SCAN": {"site_without_the_guest": {"neighbours": "12 Cu at a mean 2.53 Å", "Voronoi_volume_A3": 11.4}, "guest_to_neighbours_A": {"Cu": [2.52, 2.52, 2.52, 2.52, 2.52, 2.52, 2.52, 2.52, 2.52, 2.52, 2.52, 2.52]}, "guest_Voronoi_volume_A3": 11.3, "largest_move_of_the_host_A": 0.02, "guest_Bader_charge_e": 0.1}}], "at_the_interface": [{"form": "in place of Cu, 1.0 Å from the plane", "such_places_per_nm2": 1.29, "r²SCAN": {"site_without_the_guest": {"neighbours": "9 Cu at a mean 2.58 Å and 3 Ta at a mean 2.84 Å", "Voronoi_volume_A3": 12.9}, "guest_to_neighbours_A": {"Cu": [2.42, 2.44, 2.46, 2.46, 2.5, 2.6, 2.66, 2.77, 2.87], "Ta": [2.68, 2.79, 2.99]}, "guest_Voronoi_volume_A3": 12.7, "largest_move_of_the_host_A": 0.06, "guest_Bader_charge_e": -0.26, "segregation_energy_eV": -0.41}}, {"form": "in place of Cu, 1.1 Å from the plane", "such_places_per_nm2": 1.29, "r²SCAN": {"site_without_the_guest": {"neighbours": "9 Cu at a mean 2.55 Å and 3 Ta at a mean 2.89 Å", "Voronoi_volume_A3": 12.6}, "guest_to_neighbours_A": {"Cu": [2.38, 2.41, 2.46, 2.5, 2.52, 2.55, 2.61, 2.74, 2.77], "Ta": [2.69, 2.77, 3.06]}, "guest_Voronoi_volume_A3": 12.5, "largest_move_of_the_host_A": 0.13, "guest_Bader_charge_e": -0.22, "segregation_energy_eV": -0.4}}, {"form": "in place of Cu, 1.0 Å from the plane", "such_places_per_nm2": 1.29, "r²SCAN": {"site_without_the_guest": {"neighbours": "9 Cu at a mean 2.58 Å and 3 Ta at a mean 2.84 Å", "Voronoi_volume_A3": 13.0}, "guest_to_neighbours_A": {"Cu": [2.42, 2.43, 2.45, 2.48, 2.55, 2.59, 2.64, 2.79, 2.89], "Ta": [2.68, 2.8, 2.98]}, "guest_Voronoi_volume_A3": 12.8, "largest_move_of_the_host_A": 0.08, "guest_Bader_charge_e": -0.26, "segregation_energy_eV": -0.38}}, {"form": "in place of Cu, 1.0 Å from the plane", "such_places_per_nm2": 1.29, "r²SCAN": {"site_without_the_guest": {"neighbours": "9 Cu at a mean 2.60 Å and 4 Ta at a mean 2.97 Å", "Voronoi_volume_A3": 13.2}, "guest_to_neighbours_A": {"Cu": [2.43, 2.43, 2.48, 2.49, 2.58, 2.66, 2.69, 2.75, 2.93], "Ta": [2.63, 2.9, 2.95, 3.28]}, "guest_Voronoi_volume_A3": 13.0, "largest_move_of_the_host_A": 0.15, "guest_Bader_charge_e": -0.3, "segregation_energy_eV": -0.35}}, {"form": "in place of Cu, 1.1 Å from the plane", "such_places_per_nm2": 1.29, "r²SCAN": {"site_without_the_guest": {"neighbours": "9 Cu at a mean 2.55 Å and 3 Ta at a mean 2.89 Å", "Voronoi_volume_A3": 12.7}, "guest_to_neighbours_A": {"Cu": [2.38, 2.42, 2.46, 2.47, 2.56, 2.58, 2.58, 2.77, 2.79], "Ta": [2.7, 2.77, 3.05]}, "guest_Voronoi_volume_A3": 12.5, "largest_move_of_the_host_A": 0.14, "guest_Bader_charge_e": -0.22, "segregation_energy_eV": -0.35}}, {"form": "in place of Cu, 1.0 Å from the plane (the roomiest site)", "such_places_per_nm2": 1.29, "r²SCAN": {"site_without_the_guest": {"neighbours": "9 Cu at a mean 2.60 Å and 4 Ta at a mean 2.98 Å", "Voronoi_volume_A3": 13.2}, "guest_to_neighbours_A": {"Cu": [2.41, 2.44, 2.52, 2.53, 2.56, 2.63, 2.71, 2.73, 2.9], "Ta": [2.63, 2.92, 2.98, 3.22]}, "guest_Voronoi_volume_A3": 13.1, "largest_move_of_the_host_A": 0.16, "guest_Bader_charge_e": -0.29, "segregation_energy_eV": -0.34}}, {"form": "in place of Cu, 3.4 Å from the plane (the tightest site)", "such_places_per_nm2": 1.29, "r²SCAN": {"site_without_the_guest": {"neighbours": "12 Cu at a mean 2.52 Å", "Voronoi_volume_A3": 11.2}, "guest_to_neighbours_A": {"Cu": [2.41, 2.45, 2.45, 2.46, 2.46, 2.52, 2.52, 2.53, 2.54, 2.54, 2.57, 2.64]}, "guest_Voronoi_volume_A3": 11.1, "largest_move_of_the_host_A": 0.07, "guest_Bader_charge_e": 0.12, "segregation_energy_eV": -0.02}}], "lowest_form": {"segregation_energy_eV": {"r²SCAN": -0.41, "PBEsol": -0.33, "RPBE": -0.37}, "agreement": "The methods agree on the sign. In r²SCAN, PBEsol and RPBE the interface binds the guest. They span 0.08 eV, or 20% of the largest."}, "cohesion": {"method": "The cell is parted between its two materials by 13 Å of vacuum, with a dipole correction, and relaxed. The change in the work of separation is the guest's energy on the faces less that in its lowest form at the interface (Rice and Wang's measure), so a positive one strengthens it and a negative one embrittles it. This is ideal brittle parting, with no plasticity, and it matters only as far as the guest gathers there. r²SCAN relaxed 2 of the potential's forms on the faces. The two materials stay joined at the cell's second interface.", "lab_check": "This sort missed its lab check, of the sign of a guest's effect on adhesion. With the guest in the lowest form that counted on either face, r²SCAN (in some cases r²SCAN+rVV10) had the right sign in 12 of 13 cases where it lowers a measured adhesion, and in 6 of 11 where it raises one (3 of 11 before we found values on oxides' faces unsound, and stopped counting them). With the guest kept on the wire's face those were 9 of 13 and 9 of 11. Most of the measurements are loose, and a bare face can be far more reactive than a real one.", "doubts": ["Some of these results are doubtful; see the notes after them."], "with_the_guest_on_the_face_of_the_wire": {"form": "in place of Cu, in the outermost plane of the face of Cu", "r²SCAN": {"site_without_the_guest": {"neighbours": "9 Cu at a mean 2.52 Å"}, "guest_to_neighbours_A": {"Cu": [2.49, 2.49, 2.5, 2.5, 2.5, 2.5, 2.53, 2.53, 2.54]}, "largest_move_of_the_host_A": 0.08, "guest_Bader_charge_e": 0.0, "change_in_work_function_eV": 0.0, "segregation_energy_eV": -0.43}, "change_in_work_of_separation_eV_per_guest": {"r²SCAN": -0.02, "PBEsol": -0.04, "RPBE": 0.08}, "at_this_coverage": {"r²SCAN": {"J_m2": 0.0, "percent_of_the_clean_work": -0.1}}, "agreement": "In RPBE it raises the work of separation of the interface. In r²SCAN and PBEsol the value is within 0.05 eV of zero. They span 0.12 eV, or 150% of the largest."}, "with_the_guest_on_the_face_of_the_other_material": {"form": "added, 1.6 Å beyond the outermost plane of the face of Ta", "r²SCAN": {"guest_to_neighbours_A": {"Ta": [2.47, 2.48, 2.71, 2.71]}, "largest_move_of_the_host_A": 0.19, "guest_Bader_charge_e": -0.87, "change_in_work_function_eV": -0.02, "segregation_energy_eV": -0.41}, "change_in_work_of_separation_eV_per_guest": {"r²SCAN": 0.0, "PBEsol": 0.2}, "at_this_coverage": {"r²SCAN": {"J_m2": 0.0, "percent_of_the_clean_work": 0.0}}}, "notes_on_the_results": {"doubts": ["The clean Cu parts more easily within itself, so this isn't where the joint would break, and its own atoms may also gain by staying on the other face."]}}, "structure": {"about": "The lowest form at the interface, relaxed in r²SCAN, in Å, from the guest outwards. The interface is normal to z.", "cell": [[7.585, 4.379, 0.0], [-2.528, 8.758, 0.0], [0.913, 1.747, 23.986]], "atoms": "Si 0.00 0.00 0.00; Cu 2.41 -0.20 -0.08; Cu 1.12 2.17 -0.10; Cu -1.50 1.94 -0.08; Cu -1.16 -2.17 0.03; Cu 1.14 0.62 -2.13; Cu -1.39 0.56 -2.13; Cu -0.08 -1.56 -2.15; Ta -1.51 0.12 2.21; Cu 1.30 -2.44 -0.22; Ta 0.73 -1.60 2.17; Cu -2.86 -0.20 0.00; Ta 1.75 1.01 2.21; Ta -0.49 2.79 2.17; Cu -0.13 2.80 -2.24; Cu 2.45 -1.57 -2.28; Cu -2.66 -1.62 -2.11; Cu 3.57 1.98 -0.01; Cu -0.13 4.21 -0.19; Ta -2.56 -2.51 2.23; Cu 3.68 0.60 -2.15; Cu 2.42 2.81 -2.19; Cu 3.78 -2.19 -0.19; Cu -0.13 1.33 -4.25; Cu -3.91 2.15 -0.40; Cu -2.60 2.78 -2.37; Cu 1.12 -0.84 -4.26; Cu -1.41 -0.86 -4.22; Ta 0.11 0.57 4.50; Cu -3.89 0.59 -2.28; Cu -1.35 -3.72 -2.25; Cu 0.00 -4.56 -0.39; Cu 1.19 -3.75 -2.36; Ta 4.01 -0.75 2.17; Ta -3.80 1.85 2.11; Ta -0.30 -4.23 2.11; Cu 2.32 4.40 -0.22; Cu -2.44 -4.36 -0.06; Ta -0.89 -2.07 4.49; Cu 2.39 1.34 -4.23; Ta 2.79 3.60 2.18; Ta 2.39 -1.18 4.47; Cu -2.63 1.32 -4.34; Cu -0.12 -3.02 -4.31; Ta -2.16 2.33 4.44; Ta -3.16 -0.31 4.50; Ta 1.13 3.19 4.47; Cu 1.15 5.03 -2.29; Cu 1.15 3.54 -4.30; Cu 3.67 -0.83 -4.33; Cu -1.35 3.54 -4.38; Ta 0.51 5.40 2.13; Ta 3.41 1.44 4.51; Cu 2.43 -3.02 -4.37; Cu -3.91 -0.86 -4.28; Cu -2.67 -3.04 -4.26; Ta 1.39 -3.80 4.42; Cu -0.16 -0.12 -6.32; Ta -1.90 -4.70 4.44; Cu 1.12 2.08 -6.33; Cu 2.38 -0.12 -6.33; Cu -2.63 -5.89 -2.33; Cu 1.13 -2.30 -6.36; Cu -1.38 2.08 -6.40; Cu -1.42 -2.31 -6.33; Cu -2.66 -0.12 -6.36; Cu -1.36 -5.20 -4.35; Ta -1.52 0.14 6.82; Ta 0.75 -1.63 6.79; Ta 1.77 0.99 6.83; Ta -0.50 2.76 6.78; Cu 2.43 5.74 -4.34; Ta 2.15 5.81 4.43; Ta -2.53 -2.49 6.81; Cu -0.10 4.28 -6.42; Cu 3.69 -2.29 -6.41; Cu -3.90 2.09 -6.40; Cu -3.95 -2.31 -6.32; Cu -0.11 -4.48 -6.40; Ta 4.05 -0.75 6.77; Ta -3.80 1.88 6.75; Ta -0.26 -4.25 6.75; Cu 2.41 4.28 -6.38; Ta 2.78 3.63 6.80; Cu -2.66 -4.49 -6.37; Cu 1.09 0.62 -8.36; Cu -0.17 -1.59 -8.37; Cu -1.41 0.62 -8.45; Ta 0.51 5.38 6.75; Cu 2.39 -1.58 -8.41; Cu -0.12 2.83 -8.48; Cu -2.69 -1.58 -8.40; Ta 0.12 0.55 9.11; Cu 3.64 0.61 -8.38; Cu 2.37 2.83 -8.40; Cu -1.40 -3.77 -8.41; Cu -2.65 2.82 -8.48; Cu 1.14 -3.76 -8.46; Cu -3.93 0.64 -8.46; Ta -0.86 -2.07 9.08; Ta 2.43 -1.21 9.08; Ta -2.16 2.35 9.06; Ta -3.17 -0.28 9.13; Ta 1.11 3.18 9.07; Ta 3.44 1.42 9.14; Ta 1.40 -3.81 9.05; Cu 1.15 5.02 -8.51; Ta -1.88 -4.69 9.03; Cu 1.08 -0.84 -10.37; Cu -1.40 -0.86 -10.45; Cu -0.13 1.38 -10.52; Cu -2.65 -5.95 -8.47; Cu 2.35 1.38 -10.37; Cu -0.17 -3.04 -10.46; Ta 2.13 5.82 9.03; Cu -2.67 1.35 -10.55; Cu 3.63 -0.87 -10.47; Cu -2.68 -3.08 -10.41; Cu -3.95 -0.82 -10.46; Cu 2.35 -3.04 -10.56; Cu -1.42 3.53 -10.58; Cu 1.14 3.59 -10.60; Cu -0.59 -0.62 11.44; Cu 0.79 1.69 11.43; Cu 1.89 -0.44 11.49; Cu 0.72 -2.64 11.35; Cu -1.68 1.52 11.46; Cu -1.94 -2.85 11.34; Cu -1.42 -5.21 -10.57; Cu -5.20 1.38 -10.63; Cu -0.47 3.74 11.33; Cu -3.02 -0.62 11.64; Cu 4.36 -0.64 11.25; Cu -4.11 1.73 11.25; Cu 2.17 3.92 11.33; Cu 3.20 1.68 11.65; Cu -2.93 3.92 11.27; Cu 0.67 5.93 11.27"}, "run_times": ["relaxations with the learned potential PET-MAD, which propose the guest's sites, 3 runs (108 to 138 atoms): 117 to 281 s each on 16 vCPUs (AMD EPYC, Intel Xeon).", "r²SCAN relaxation, 17 runs (108 to 139 atoms): 94 to 743 s each on 8 vCPUs (AMD EPYC, Intel Xeon).", "r²SCAN single point, with a search for lower electronic states, in the DFT code, 9 runs (108 to 139 atoms): 354 to 2,991 s each on 16 vCPUs (AMD EPYC, Intel Xeon).", "PBEsol stresses of the perfect crystal, for its lattice, in the DFT code (1 atoms): 4 s on 16 vCPUs (AMD EPYC).", "PBEsol single point, with a search for lower electronic states, in the DFT code, 2 runs (108 atoms): 319 to 565 s each on 8 vCPUs (AMD EPYC).", "RPBE stresses of the perfect crystal, for its lattice, in the DFT code (1 atoms): 5 s on 16 vCPUs (AMD EPYC).", "RPBE single point, with a search for lower electronic states, in the DFT code, 2 runs (108 atoms): 466 to 529 s each on 8 vCPUs (AMD EPYC).", "r²SCAN single point, with a search for lower electronic states, in the DFT code, 3 runs (138 atoms): 59 to 67 s each on one H200.", "PBEsol single point, with a search for lower electronic states, in the DFT code, 3 runs (138 to 139 atoms): 761 to 1,005 s each on 16 vCPUs (AMD EPYC, Intel Xeon, Intel Xeon 6975P-C).", "PBEsol single point, with a search for lower electronic states, in the DFT code, 2 runs (138 atoms): 29 to 37 s each on one H100.", "RPBE single point, with a search for lower electronic states, in the DFT code, 3 runs (138 to 139 atoms): 809 to 1,128 s each on 16 vCPUs (AMD EPYC, Intel Xeon, Intel Xeon 6975P-C).", "RPBE single point, with a search for lower electronic states, in the DFT code (138 atoms): 28 s on one H100.", "r²SCAN relaxation (138 atoms): 17 s on one H200.", "r²SCAN relaxation, 3 runs (138 to 139 atoms): 313 to 386 s each on 16 vCPUs (AMD EPYC).", "r²SCAN single point, with a search for lower electronic states, in the DFT code (138 atoms): 87 s on one H100.", "RPBE single point, with a search for lower electronic states, in the DFT code (138 atoms): 44 s on one H200."]}